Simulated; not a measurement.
{"formula": "Gd2Zn2SbAsO2", "space_group": "P4mm", "property": "magnetocrystalline anisotropy and orbital moments", "method": {"name": "r²SCAN with spin–orbit coupling, in the projected form, by second variation, and then self-consistently", "program": "dft", "known_error": "On insulators of Gd and Eu in our tests, the results that passed our checks missed the measured anisotropy by up to 0.4 meV for each such atom. r²SCAN has no unique form for spins that can tilt. On 60 random magnets with small cells, in the DFT code but with older PAW data and coarser k-meshes, the spin–orbit part in its multicollinear form, which we trust less, differed from the projected form's by a median of 21%, and had the other sign for 6."}, "notes": ["These values belong to the calculated collinear order, which may well not be the real one, and another order would have others.", "A half-filled f shell has next to no orbital moment, so its own anisotropy is small. In our tests on gadolinium and on compounds of it and of europium, the results that passed our checks missed the measured anisotropy by up to 0.4 meV for each such atom in insulators, in r²SCAN, and by up to 1.8 in metals, in PBEsol.", "The anisotropy is for 0 K, and includes the dipolar energy. We haven't tested the orbital moments against measurements.", "The remaining notes are on the crystal's structure and ground state.", "With spin–orbit coupling a gap in r²SCAN is usually too narrow, so it needn't be nearer the real one than the gap without.", "r²SCAN can choose the wrong magnetic order, or give one to a crystal that really has none."], "caution": "Some of these results are doubtful; see the notes after them.", "values": {"anisotropy_constant_MJ_per_m3": -0.21, "anisotropy_energy_meV_per_magnetic_atom": -0.096, "easy_plane_at_right_angles_to": "c", "direction_is_clear_of_the_known_error": false, "orbital_moments_μB": {"spins along c": {"Gd1": 0.02, "Gd2": 0.021}, "spins along a": {"Gd1": 0.018, "Gd2": 0.02}}}, "structure": {"cell": {"a": 4.032, "c": 9.197}, "sites": [["Gd", "1a", 0, 0, 0], ["Gd", "1b", 0.5, 0.5, 0.2382], ["Zn", "2c", 0.5, 0, 0.6411], ["Sb", "1a", 0, 0, 0.4474], ["As", "1b", 0.5, 0.5, 0.8118], ["O", "2c", 0.5, 0, 0.1196]], "relaxed_in": "r²SCAN", "starting_structure": "a calculated one from the Open Quantum Materials Database"}, "ground_state": {"method": "r²SCAN", "program": "dft", "energy_above_hull_meV_per_atom": 7, "magnetic_order": "ferrimagnetic", "kind_of_order_is_decided_in_this_method": false}, "notes_on_the_results": {"notes": ["In the calculated order, spins are opposed in all of the Gd1–Gd2 pairs at 3.60 Å and in none of the Gd1–Gd1 pairs at 4.03 Å. An element's sites are numbered as they come in the structure. The real crystal's pattern can be another.", "Spin–orbit coupling is added to the collinear state by second variation, and then self-consistently. In r²SCAN the spin moments within atomic spheres are Gd1 6.85, Gd2 −6.85 μB. Without spin–orbit coupling, and on a rough k-mesh, the gap is about 0.8 eV. With the coupling, the narrowest in the self-consistent runs is 0.67 eV.", "The spins come out lying in the plane at right angles to c. Along c they cost 0.096 meV per magnetic atom more, so K = −0.206 MJ/m³, to within about 0.019 from the k-points and their smearing. K is less than semilocal functionals can miss by for half-filled f shells, so which direction is easier isn't settled.", "In meV per magnetic atom, the energy along a less that along c is made of +0.082 from spin–orbit coupling in second variation, −0.003 from making it self-consistent and −0.175 from the dipolar fields between the atoms (without a sample's shape). Half the change in each element's spin–orbit energy is Gd +0.054, Zn −0.002, Sb −0.008, As −0.006, O +0.008. That splits what two elements cause together equally between them, and would add up to the first part if second order were exact. Here the shares add up to +0.046, which is far from it, so they are at best a rough guide to which element causes the anisotropy.", "Orbital moments are means over a site's atoms, projected on orthogonalised (Löwdin) atomic orbitals, in second variation, and positive where parallel to the atom's spin.", "The dipolar part is summed over the spin density of the run without spin–orbit coupling. It leaves out each atom's field on itself, taking an atom to be all the points that lie nearest to it. With touching spheres as the atoms, it would be −0.173 meV per magnetic atom, in place of −0.175.", "In its projected form, r²SCAN sees the spin density only along the direction that is being tested, so a tilt of the spins away from that direction has no exchange field.", "The finest k-mesh has 1,176 points, with a smearing of 0.05 eV. The directions are compared by their free energies at that smearing. The PAW data and the cutoff, of 594 eV, are the defaults of the DFT code.", "The remaining notes are on the crystal's structure and ground state.", "The magnetic order is undecided, since the lowest states are too close to rank with confidence. Its opposed Gd moments are equal, as in an antiferromagnet, and it counts as ferrimagnetic only because no symmetry relates their sites.", "Without spin–orbit coupling, a narrow gap in r²SCAN of a compound of Sb, Te, Hg or Tl can be too wide as well as too narrow."]}, "run_times": {"this_property": ["r²SCAN single point (8 atoms, 147 k-points, spin-polarised): 16 s on 8 vCPUs (Intel Xeon).", "NumPy and SciPy, dipolar sum over the spin density: 4 s on 8 vCPUs (Intel Xeon).", "r²SCAN single point with force-theorem magnetic anisotropy, continued from the converged state (8 atoms, 147 k-points, 1,176-point k-mesh for the non-self-consistent bands, spin-polarised): 2.3 min on 8 vCPUs (Intel Xeon).", "r²SCAN+SOC single point, 2 runs (8 atoms, 1,176 k-points, non-collinear): 2.8 to 6.7 min each on 8 vCPUs (Intel Xeon).", "Together these used 97 vCPU-minutes."]}}